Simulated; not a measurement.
{"formula": "C16H12", "space_group": "P2_1/c", "property": "orbital make-up of the electronic states", "method": {"name": "r²SCAN+rVV10, with Löwdin's projections of the states", "program": "our DFT code", "known_error": "In our tests on 61 crystals, our DFT code and VASP agreed within 0.05 eV on a centre and 1 point on a share nine times in ten, but another choice of orbitals often changes a share by 10 to 60% of itself, and typically moves a centre by 0.1 eV, or by 0.3 for an early metal's d and 0.7 for a metal's p."}, "notes": ["Our DFT code projects the states on free atoms' orbitals, made orthogonal by Löwdin's method, and our own script averages over energy, so counts and shares are approximate.", "A shell's centre is the mean energy of the middle 80% of its filled states, over all its element's atoms, and its marks are the means around their 10% and 90% points. Its count includes its share of the bonds, so a formally empty shell has one too.", "Energies are from the valence-band top, and states are counted down to −12 eV, or −17 for C 2p. A shell may have gaps between its marks, so its centre is a mean and needn't be a level. Weight in a distant band can pull a mark far out, and the centre too.", "The shares of the highest filled and the lowest empty state are means over any states that are degenerate with them. Those within 0.3 eV can differ, since a flatter band nearby can outweigh that state.", "The rest of the states lies in shells that aren't named, such as most elements' outer s, or in no orbital, as between the atoms.", "The remaining notes are on the crystal's structure and ground state.", "In a crystal of molecules, the gap in r²SCAN+rVV10 was typically 35 to 45% narrower than by G₀W₀ in our tests."], "structure": {"cell": {"a": 12.077, "b": 5.077, "c": 8.672, "beta": 101.07}, "sites": [["C", "4e", 0.0506, 0.0414, 0.0371], ["C", "4e", 0.0902, 0.2615, 0.1576], ["C", "4e", 0.1682, 0.536, 0.5426], ["C", "4e", 0.2082, 0.1604, 0.153], ["C", "4e", 0.2399, 0.7104, 0.4868], ["C", "4e", 0.3212, 0.193, 0.2146], ["C", "4e", 0.3548, 0.6773, 0.5482], ["C", "4e", 0.3944, 0.0185, 0.1586], ["H", "4e", 0.0623, 0.241, 0.2696], ["H", "4e", 0.0725, 0.037, 0.615], ["H", "4e", 0.2112, 0.6361, 0.9017], ["H", "4e", 0.3524, 0.1579, 0.8016], ["H", "4e", 0.4152, 0.6924, 0.009], ["H", "4e", 0.4845, 0.0359, 0.2023]], "relaxed_in": "r²SCAN+rVV10", "starting_structure": "a measured one from the Crystallography Open Database"}, "values": {"filled_shells": {"C 2p": {"electrons_per_atom": 3.1, "centre_eV": -5.15, "lower_mark_eV": -11.5, "upper_mark_eV": -1.3}, "H 1s": {"electrons_per_atom": 0.7, "centre_eV": -5.85, "lower_mark_eV": -9.8, "upper_mark_eV": -2.7}}, "shares_within_0.3_eV_of_the_valence_band_top_percent": {"C 2p": 99, "the rest": 1}, "shares_within_0.3_eV_of_the_conduction_band_bottom_percent": {"C 2p": 94, "H 1s": 2, "the rest": 4}, "shares_of_the_highest_filled_state_percent": {"C 2p": 99, "the rest": 1}, "shares_of_the_lowest_empty_state_percent": {"C 2p": 93, "H 1s": 2, "the rest": 5}}, "ground_state": {"method": "r²SCAN+rVV10", "program": "our DFT code", "energy_above_hull_meV_per_atom": 252, "magnetic_order": "none"}, "notes_on_the_results": {"notes": ["The remaining notes are on the crystal's structure and ground state.", "Its volume ends 7% smaller than in the measured structure from which it began. The calculation leaves out thermal and zero-point expansion."]}, "run_times": {"this_property": ["Our DFT code, r²SCAN+rVV10 single point with density of states (56 atoms, 45 k-points, 385-point k-mesh for the density of states): 92 s on 16 vCPUs (Intel Xeon)."]}}